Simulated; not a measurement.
{"formula": "Fe3Ni", "space_group": "P4/mmm", "property": "plasma frequency and Fermi velocity", "method": {"name": "r²SCAN", "program": "The DFT code and BoltzTraP2 26.3.1", "known_error": "In our tests on 28 metals, its plasma frequencies missed the measured ones by 13% in the median and were mostly too high, most of all in the magnets Fe and FeSn, at 1.7 and 2.6 times the measured."}, "notes": ["BoltzTraP2 interpolated the bands from 371 irreducible k-points. The sums over the Fermi surface are at 300 K, without spin–orbit coupling. The plasma frequency is Drude's, unscreened. All electrons are taken to have one mean free path λ, which isn't calculated. Correlations that make electrons heavier are left out.", "These are the figures of the magnetic order that is given, and can change much with that order.", "The remaining notes are on the crystal's structure and ground state.", "r²SCAN puts the magnetic metals Cr, Fe and Co too low in energy beside many of their compounds, so one that has been made can seem unstable, most of all where that element is among its competing phases.", "r²SCAN can give a metal moments that are too large, or that the real one lacks, and can choose the wrong order."], "caution": "The crystal's structure or ground state is in some doubt; see the notes after the results.", "values": {"plasma_frequency_eV": 6.67, "rms_fermi_velocity_1e5_m_per_s": 5.63, "resistivity_times_mean_free_path_1e-16_ohm_m2": 7.79, "lowest_plasma_frequency_eV": 6.09, "highest_plasma_frequency_eV": 6.94, "resistivity_times_mean_free_path_along_best_axis_1e-16_ohm_m2": 6.51, "resistivity_times_mean_free_path_along_worst_axis_1e-16_ohm_m2": 12.8, "spin_polarisation_of_current_percent": 58}, "structure": {"cell": {"a": 2.498, "c": 7.431}, "sites": [["Fe", "1a", 0, 0, 0], ["Fe", "2h", 0.5, 0.5, 0.2623], ["Ni", "1b", 0, 0, 0.5]], "relaxed_in": "r²SCAN", "starting_structure": "a calculated one from the Alexandria database"}, "ground_state": {"method": "r²SCAN", "program": "dft", "energy_above_hull_meV_per_atom": 42, "magnetic_order": "ferromagnetic"}, "notes_on_the_results": {"notes": ["The plasma frequency is 6.94 eV in the ab plane and 6.09 along c, with a root mean square of 6.67.", "The resistivity times λ is 6.51 × 10⁻¹⁶ Ω m² in the ab plane and 12.8 along c, with a harmonic mean of 7.79.", "The mean plasma frequency is 5.94 eV for the majority spin and 3.04 eV for the minority spin, which add in squares. In these sums the two spins have 0.14 and 0.49 states per eV and atom, with root-mean-square velocities of 10.7 and 2.91 × 10⁵ m/s. With one relaxation time, the current's spin polarisation is 58%, in favour of the majority spin.", "The remaining notes are on the crystal's structure and ground state.", "Another structure of this formula, one built by analogy with a form of Fe₃Co, in space group P4/mmm too but with its atoms arranged differently, lies 18 meV per atom below the crystal."]}, "run_times": {"this_property": ["r²SCAN single point with band energies (4 atoms, 4,332 k-points, bands at 164 k-points, spin-polarised): 63 s on 4 vCPUs (Intel Xeon).", "r²SCAN single point with band energies, 2 runs (4 atoms, 4,332 k-points, spin-polarised): 8 s (bands at 320 k-points) and 11 s (bands at 371 k-points) on 16 vCPUs (AMD EPYC).", "BoltzTraP2, band interpolation and Boltzmann transport, 2 runs (4 atoms, 11 bands): 18 s (371 irreducible k-points) and 22 s (164 irreducible k-points) on 4 vCPUs (AMD EPYC).", "Together these used 12 vCPU-minutes."]}}